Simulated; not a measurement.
{"formula": "SrMg2Bi2", "space_group": "C2/m", "property": "refractive index and optical absorption", "method": {"name": "r²SCAN+rVV10 by independent particles, moved to HSE06's gap, without excitons, local fields, phonons or spin–orbit coupling", "program": "dft", "known_error": "In our test on PbTe, whose gap spin–orbit coupling nearly closes, this method falsely made it a solar cell of 28% efficiency."}, "notes": ["If p, d or f levels of Bi form a band edge, spin–orbit coupling mixes them, which can shrink the spread between polarisations.", "The onsets share the error of HSE06's gap. In our tests on 56 compounds of Tl, Pb or Bi, HSE06 without spin–orbit coupling missed the measured gap by 0.5 eV on average, and was usually too wide.", "The remaining notes are on the crystal's structure and ground state.", "Without spin–orbit coupling, the gap in r²SCAN+rVV10 of a compound of Pb, Bi or Po can be far wider than the real one, as it is in PbTe and Bi₂Te₃.", "With spin–orbit coupling a gap in r²SCAN+rVV10 is usually too narrow, so it needn't be nearer the real one than the gap without."], "caution": "Some of these results are doubtful; see the notes after them.", "structure": {"cell": {"a": 6.994, "b": 6.152, "c": 7.582, "beta": 105.36}, "sites": [["Sr", "2a", 0, 0, 0], ["Mg", "4h", 0, 0.246, 0.5], ["Bi", "4i", 0.3297, 0, 0.7481]], "relaxed_in": "r²SCAN+rVV10", "starting_structure": "a calculated one from the Alexandria database"}, "values": {"refractive_index_at_long_wavelengths": 3.61, "electronic_permittivity": 13.0, "refractive_index_at_589_nm": 4.85, "refractive_index_at_589_nm_by_polarisation": {"along b": 4.25, "at 36° from c": 4.59, "at 51° from a": 5.63}, "birefringence_at_long_wavelengths": 0.535, "birefringence_at_589_nm": 1.382, "abbe_number": null, "onset_of_direct_absorption_at_1_per_μm_eV": 0.85, "onset_above_band_gap_eV": 0.37, "onset_of_direct_absorption_at_10_per_μm_eV": 1.84, "direct_absorption_at_589_nm_per_μm": 24, "efficiency_of_an_ideal_solar_cell_0.5_μm_thick_by_direct_absorption_percent": 11.2}, "ground_state": {"method": "r²SCAN+rVV10", "program": "dft", "energy_above_hull_meV_per_atom": 89, "magnetic_order": "none"}, "notes_on_the_results": {"notes": ["Spin–orbit coupling takes much of HSE06's gap, so this spectrum, which lacks it, may be far from the real one.", "Every transition is moved down by 0.04 eV, which makes the least direct gap 0.56 eV, as in HSE06. The band gap in HSE06 is 0.48 eV, and without phonons nothing is absorbed between the two.", "The transition across r²SCAN+rVV10's least direct gap, at Γ, is allowed: its Kane energy 2|p|²/m is 4.47 eV, as a mean over polarisations.", "Some polarisation reaches 1 per μm at 0.61 eV, and at 1.27 eV all of them do, a spread of 0.66 eV. The first polarisation lies at 41° from c and the last at 37° from c, 78° apart.", "Up to 8 eV, the mean ε₂, smoothed by 0.1 eV, has a peak of 21 at 2.7 eV.", "Light of 589 nm lies above the direct gap, so the index there is the real part of a complex one, which we haven't tested and which can change fast with the wavelength. The mean index rises by 0.0269 from 656 to 486 nm, for an Abbe number of 143.4, which doesn't count, since the crystal absorbs at or near those wavelengths.", "Sunlight (AM1.5G) offers 66.8 mA/cm² above the band gap of 0.48 eV, of which a film 500 nm thick on a mirror, with no reflection at its front, absorbs 54.8 by direct transitions. With only the radiative loss of a perfect absorber with that gap, a film's efficiency would be 11.2%.", "Spin–orbit coupling, which is left out, narrows the least direct gap by 0.37 eV, and may move the onsets by as much. A solar cell's efficiency could be far from this one.", "Spin–orbit coupling may invert these bands, which would make this spectrum's edge false.", "The remaining notes are on the crystal's structure and ground state.", "The crystal lies 89 meV per atom above another structure of this formula, one from the Materials Project in space group P-3m1."]}, "run_times": {"this_property": ["HSE06 single point with band energies (5 atoms, 108 k-points, bands at 1 k-point): 17 s on 16 vCPUs (Intel Xeon).", "r²SCAN+rVV10 single point with independent-particle optics (5 atoms, 243 k-points, 63 bands, k·p interpolation between the k-points): 60 s on 4 vCPUs (Intel Xeon).", "r²SCAN+rVV10 single point with independent-particle optics (5 atoms, 243 k-points, 1 k-point for the optics, 14 empty bands): 33 s on 4 vCPUs (Intel Xeon).", "Together these used 11 vCPU-minutes."]}}